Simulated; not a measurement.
{"formula": "Cu2InAlS4", "space_group": "I-4", "property": "point defect", "of": {"defect": "S vacancy"}, "method": {"name": "DD-RSH-CAM supercell at one k-point, with the atoms held where r²SCAN left them after a search in PBEsol, and corrected for its size", "program": "VASP 6.6.1, with our DFT code for the band gap and the permittivities, and pydefect 0.10.1 for the correction", "known_error": "Seven anion vacancies' levels were 0.2 eV from measured ones on average."}, "notes": ["Charges from +2 to −2 were calculated, in a supercell of 48 atoms whose images lie 10.1 Å apart. There, at one mean-value k-point, away from Γ, VASP relaxed 13 defect structures with PBEsol, and then, with r²SCAN, the best at each charge that the defect held. A relaxation stops, often at its first step in the second functional, once it is predicted to gain under 4 meV more in the first or 8 meV in the second, and that gain is counted. One that runs out of steps may have up to 50 meV left. The size correction (after Kumagai and Oba) uses a static permittivity of 9.2 to 9.7 by axis.", "The remaining notes are on the crystal's structure and ground state.", "r²SCAN puts Cu's and Ag's filled d levels too high, so such a compound's gap is typically 0.6 to 1.1 eV too narrow, and can close."], "structure": {"cell": {"a": 5.406, "c": 10.805}, "sites": [["Cu", "2a", 0, 0, 0], ["Cu", "2c", 0, 0.5, 0.25], ["In", "2b", 0, 0, 0.5], ["Al", "2d", 0, 0.5, 0.75], ["S", "8g", 0.2319, 0.2399, 0.8674]], "relaxed_in": "r²SCAN", "starting_structure": "a calculated one from the Materials Project"}, "values": {"host_band_gap_eV": 2.72, "stable_charges": [0], "transition_levels": []}, "ground_state": {"method": "r²SCAN", "program": "our DFT code", "energy_above_hull_meV_per_atom": 5, "magnetic_order": "none"}, "notes_on_the_results": {"notes": ["VASP then ran DD-RSH-CAM on three of the defect's structures and on the perfect cell, with the atoms held. Those are the states that were stable in r²SCAN or might become so, and the hybrid hasn't tested any other charge. The valence-band top is the perfect cell's highest level, moved by r²SCAN's step from its k-point to the true top, and the gap of 2.7 eV is DD-RSH-CAM's by our DFT code. DD-RSH-CAM's share of exact exchange falls from 100% at short range to 14% at long range, which is the inverse of the crystal's electronic permittivity, and is half way between at 0.4 Å. In our tests DD-RSH-CAM gives Cu₂O its measured gap, but makes those of CuCl, CuBr and CuI 0.5 to 0.8 eV too wide.", "The defect is neutral at every Fermi level, with no level found in the gap. No positive state was found to be stable in the gap. No negative state was found to be stable in the gap (though the crossing (0/−1) lies only 0.04 eV inside the conduction band).", "Counting from the valence-band top, the study from r²SCAN's energies, in HSE06's gap of 2.1 eV, has no level in the gap.", "At a charge of 0, its nearest Al (at first 2.27 Å away) moves about 0.1 Å inwards, its 2 nearest Cu (at first 2.31 Å away) move about 0.55 Å outwards, and its nearest In (at first 2.48 Å away) moves about 0.75 Å inwards."]}, "run_times": {"this_property": ["Our DFT code, r²SCAN DFPT permittivity and Born charges with their ground state (8 atoms, 128 k-points, further k-points of its own for the field's response): 34 s on 16 vCPUs (AMD EPYC).", "Our DFT code, RPA@r²SCAN dielectric matrix at one q-point with its ground state (8 atoms, 4 k-points, 659 empty bands, 150 eV screening cutoff): 13 s on 16 vCPUs (AMD EPYC).", "Our DFT code, DD-RSH-CAM single point (8 atoms, 5×5×5 k-mesh): 54 s on 16 vCPUs (AMD EPYC).", "Our DFT code, r²SCAN single point (8 atoms, 75 k-points): 6 s on 4 vCPUs (Intel Xeon 6975P-C).", "Our DFT code, HSE06 single point (8 atoms, 5×5×5 k-mesh): 42 s on 16 vCPUs (AMD EPYC).", "Our DFT code, r²SCAN single point with band energies (8 atoms, 128 k-points, bands at 4 k-points): 8 s on 4 vCPUs (AMD EPYC).", "Our DFT code, r²SCAN DFPT Γ-point phonons, permittivity and Born charges with their ground state (8 atoms, 128 k-points, further k-points of its own for the field's response): 32 s on 16 vCPUs (AMD EPYC 9R45).", "pydefect, finite-size charge corrections, 13 runs: 2 to 3 s each on 4 vCPUs (AMD EPYC), summing to 30 s.", "Its runs, timed or not, include those on the perfect crystal, and the semilocal search for the defect's structures."]}}